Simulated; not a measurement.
{"formula": "NbRhGe", "space_group": "F-43m", "property": "dielectric response", "method": {"name": "r²SCAN perturbation theory, at 0 K", "program": "dft"}, "notes": ["In our tests on crystals that have gaps under 1.5 eV and no Pb or Bi, the electronic permittivity was up to 40% off.", "The indices and the reflectance, at normal incidence, hold well below the gap and above the vibrations, and the polarisability is by Clausius and Mossotti's relation.", "The listed frequencies are harmonic, at Γ and transverse, with each degenerate set given once. Stability away from Γ wasn't calculated.", "The static permittivity is for a cell that keeps its shape, so it leaves out any part from a piezoelectric strain.", "The remaining notes are on the crystal's structure and ground state.", "In an intermetallic compound, boride, carbide or silicide of a transition metal, the gap in r²SCAN can be too wide as well as too narrow."], "caution": "Some of these results are doubtful; see the notes after them.", "values": {"static_permittivity": 29.2, "electronic_permittivity": 20.4, "ionic_permittivity": 8.78, "refractive_index": 4.52, "principal_refractive_indices": [4.521, 4.521, 4.521], "birefringence": 0.0, "reflectance_below_the_gap": 0.407, "electronic_polarisability_Å3_per_formula_unit": 10.8, "static_permittivity_tensor": [[29.2, 0, 0], [0, 29.2, 0], [0, 0, 29.2]], "electronic_permittivity_tensor": [[20.4, 0, 0], [0, 20.4, 0], [0, 0, 20.4]], "born_charges_e": [{"site": "Nb", "mean": 4.48}, {"site": "Rh", "mean": -5.67}, {"site": "Ge", "mean": 1.19}], "infrared_active_frequencies_cm-1": [201, 243], "permittivity_that_each_adds": [0.14, 8.64], "other_optical_frequencies_cm-1": [], "highest_polar_longitudinal_frequency_cm-1": 290}, "structure": {"cell": {"a": 5.94}, "sites": [["Nb", "4a", 0, 0, 0], ["Rh", "4c", 0.25, 0.25, 0.25], ["Ge", "4b", 0.5, 0.5, 0.5]], "relaxed_in": "r²SCAN", "starting_structure": "a guess, made by putting other elements into a known structure and scaling its cell"}, "ground_state": {"method": "r²SCAN", "program": "dft", "energy_above_hull_meV_per_atom": 7, "magnetic_order": "none"}, "notes_on_the_results": {"notes": ["The k-mesh may be coarse for the vibrations. It wasn't refined further, since a small error in their forces would change the static permittivity by under 4%.", "The least direct gap is only 1.29 eV in r²SCAN, whose gaps are usually too narrow, so the electronic permittivity and the figures that grow with it may be too large. In our tests r²SCAN's ε∞ was 7% above measurement in GaAs, but 29% in Cu₂O, whose band edge has d states.", "Of the 8.78 that the ions add to the mean permittivity, 8.64 comes from the vibration at 243 cm⁻¹ (kinetic energy 60% Rh and 33% Nb). The lowest vibration that adds 0.1 or more is at 201 cm⁻¹ (65% Ge and 33% Nb), and adds 0.14. The polar vibrations' mean frequency, weighted by what each adds and taken over inverse squares, is 242 cm⁻¹.", "The lowest optical vibration's kinetic energy is 65% Ge and 33% Nb, and the highest one's 60% Rh and 33% Nb.", "The remaining notes are on the crystal's structure and ground state.", "The crystal lies 7 meV per atom above another structure of this formula, one from the Materials Project in space group Pnma."], "on_the_method": {"known_error": "In our tests against measurements, in r²SCAN, electronic permittivities over 5, in transition metals' compounds, were typically 16% too high (12 crystals), and static ones from 20 to 40 were 16% off (20, mostly measured at room temperature)."}}, "run_times": {"this_property": ["r²SCAN DFPT Γ-point phonons, permittivity and Born charges with their ground state (3 atoms, 432 k-points, 1,024-point k-mesh for the density and further k-points of its own for the field's response): 32 s on 4 vCPUs (Intel Xeon)."]}}